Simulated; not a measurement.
{"formula": "RbK2AcF6", "space_group": "C2/m", "property": "spin–orbit splittings at the band edges", "method": {"name": "r²SCAN with spin–orbit coupling", "program": "dft", "known_error": "In our tests on 11 semiconductors with no atom heavier than tellurium, r²SCAN's split-off energies were typically 5% under the measured ones (in Carrier and Wei, arXiv:cond-mat/0403409), while its gaps are usually too narrow, and its spin splittings have had only one test against measurement (Sakano et al., arXiv:1205.3005)."}, "notes": ["The bands, and so the gap, were made self-consistent with spin–orbit coupling, with no atom moved.", "The crystal has an inversion, which with time reversal keeps every level twofold, so no band's spins are split.", "Coordinates of k are in the reciprocal axes of the conventional cell.", "The remaining notes are on the crystal's structure and ground state.", "The gap of a halide in r²SCAN is typically 25 to 35% too narrow, by our tests.", "With spin–orbit coupling a gap in r²SCAN is usually too narrow, so it needn't be nearer the real one than the gap without."], "values": {"r²SCAN_gap_without_the_coupling_eV": 6.15, "r²SCAN_gap_with_the_coupling_eV": 5.98, "valence_top_at": "Γ", "conduction_bottom_at": "Γ", "valence_spin_splitting_meV": 0, "valence_spin_splitting_coefficient_α_eV_Å": 0, "conduction_spin_splitting_meV": 0, "conduction_spin_splitting_coefficient_α_eV_Å": 0}, "structure": {"cell": {"a": 11.715, "b": 6.913, "c": 6.735, "beta": 124.07}, "sites": [["Rb", "2a", 0, 0, 0], ["K", "4i", 0.2503, 0, 0.8003], ["Ac", "2d", 0, 0.5, 0.5], ["F", "4i", 0.2774, 0, 0.4434], ["F", "8j", 0.0907, 0.2641, 0.8176]], "relaxed_in": "r²SCAN", "starting_structure": "a calculated one from the Alexandria database"}, "ground_state": {"method": "r²SCAN", "program": "dft", "energy_above_hull_meV_per_atom": 109, "magnetic_order": "none"}, "notes_on_the_results": {"notes": ["Without the coupling, the valence edge at the zone-boundary point k = (1, 0, 0) has three levels within 308 meV. With it, the second pair of levels there lies 199 meV lower than the first, and the third 462 meV lower. The closest fit to one threefold level has a split-off energy of 296 meV. That doesn't count as a value, since levels so far apart may be unrelated, and fit by chance.", "Without the coupling, the conduction edge isn't a threefold level that lies clear of the other bands, so it gets no split-off energy."]}, "run_times": {"this_property": ["r²SCAN+SOC single point with band energies (10 atoms, 48 k-points, with a search for the band edges over many further k-points): 57 s on 16 vCPUs (AMD EPYC)."]}}